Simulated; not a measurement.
{"formula": "PbS2", "space_group": "Pnnm", "property": "electric field gradients and quadrupole couplings", "method": {"name": "r²SCAN+rVV10", "program": "dft", "known_error": "In our tests on 74 crystals, 83 quadrupole couplings of various elements lay typically 10% from the measured ones, and within 25% four times in five, though small ones can be far off."}, "notes": ["The gradients are for atoms at rest. Vzz is the tensor's principal value of largest size. A coupling is the size of eQVzz/h, for the isotope's tabulated quadrupole moment Q (Stone, IAEA, INDC(NDS)-0833, 2021).", "Spin–orbit coupling is left out, which can move the gradients at and beside Pb. In our tests it moved some heavy elements' by next to nothing, and Bi's in Bi₂Se₃ by over half.", "We haven't compared a gradient at Pb with measurement, so the known error doesn't cover it.", "The remaining notes are on the crystal's structure and ground state.", "With spin–orbit coupling a gap in r²SCAN+rVV10 is usually too narrow, so it needn't be nearer the real one than the gap without."], "caution": "The crystal's structure or ground state is in some doubt; see the notes after the results.", "values": {"sites": {"Pb": {"Vzz_1e21_V_per_m2": 8.83, "asymmetry": 0.22}, "S": {"Vzz_1e21_V_per_m2": 23.6, "asymmetry": 0.13, "Vzz_axis": "towards a neighbouring S", "isotope": "33S", "quadrupole_coupling_size_MHz": 39.7, "highest_NQR_line_MHz": 19.9}}}, "structure": {"cell": {"a": 5.369, "b": 7.07, "c": 4.348}, "sites": [["Pb", "2a", 0, 0, 0], ["S", "4g", 0.1446, 0.4023, 0]], "relaxed_in": "r²SCAN+rVV10", "starting_structure": "a calculated one from the Open Quantum Materials Database"}, "ground_state": {"method": "r²SCAN+rVV10", "program": "dft", "energy_above_hull_meV_per_atom": 109, "magnetic_order": "none"}, "notes_on_the_results": {"notes": ["Among the atoms of S, Vzz lies along 2 different directions.", "By Löwdin's projections, S's p orbital along the axis of Vzz holds 1.05 electrons, and the two across it 1.68 each on average. These counts move charge from anions to cations, so they compare only between sites with like neighbours, and to about 0.03 electron. In our tests such counts followed large changes of a gradient, but not always those of about 10%.", "The remaining notes are on the crystal's structure and ground state.", "Another structure of this formula, one from the Materials Project in space group I4/mcm, lies 82 meV per atom below the crystal.", "Spin–orbit coupling narrows the gap in r²SCAN+rVV10 little, if at all. In our tests on such compounds of Pb, Bi or Po, that gap was typically 20 to 30% narrower than HSE06's, which may itself be too wide."]}, "run_times": {"this_property": ["r²SCAN+rVV10 single point with electric field gradients (6 atoms, 240 k-points): 10 s on 4 vCPUs (AMD EPYC).", "r²SCAN+rVV10 single point (6 atoms, 240 k-points): 10 s on 4 vCPUs (AMD EPYC).", "Together these used 80 vCPU-seconds."]}}